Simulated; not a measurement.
{"formula": "RbScGeS4", "space_group": "P2_1/m", "property": "band gap", "method": {"name": "HSE06, without phonons or spin–orbit coupling, but for the values that name the coupling", "program": "dft", "known_error": "In our tests on 150 semiconductors to which it gave 1 to 4 eV, HSE06 missed the measured gap by 0.3 eV on average, and was up to about 1 eV too narrow in ionic ones."}, "notes": ["HSE06's band edges were sought on its k-mesh, at points where the ground state's bands lie at or near their edges, and where its own levels pointed to a narrower gap. So a place that symmetry doesn't fix is usually taken from those bands, and is only rough.", "Coordinates of k are in the reciprocal axes of the conventional cell."], "structure": {"cell": {"a": 6.209, "b": 6.622, "c": 8.864, "beta": 109.09}, "sites": [["Rb", "2e", 0.2549, 0.25, 0.4466], ["Sc", "2e", 0.2818, 0.25, 0.9518], ["Ge", "2e", 0.7301, 0.25, 0.8407], ["S", "2e", 0.9314, 0.25, 0.6807], ["S", "2e", 0.971, 0.25, 0.0821], ["S", "4f", 0.4845, 0.5044, 0.8067]], "relaxed_in": "r²SCAN+rVV10", "starting_structure": "a calculated one from the Alexandria database"}, "values": {"band_gap_eV": 2.7, "gap_type": "indirect, but nearly direct", "valence_top_at": "near k = (0.2, 0, −0.13)", "conduction_bottom_at": "zone-boundary point k = (0.5, 0, −0.5)", "least_direct_gap_eV": 2.72, "least_direct_gap_at": "zone-boundary point k = (0.5, 0, −0.5)", "band_gap_with_spin_orbit_eV": 2.7}, "ground_state": {"method": "r²SCAN+rVV10", "program": "dft", "energy_above_hull_meV_per_atom": 39, "band_gap_eV": 1.96, "magnetic_order": "none"}, "notes_on_the_results": {"notes": ["Spin–orbit coupling doesn't change the gap in r²SCAN on this structure, and so is taken not to change HSE06's."]}, "run_times": {"this_property": ["HSE06 single point with band energies (14 atoms, 24 k-points, bands at 3 k-points): 17 s on 16 vCPUs (Intel Xeon).", "r²SCAN single point (14 atoms, 24 k-points): 6 s on 4 vCPUs (Intel Xeon).", "r²SCAN single point (14 atoms, 120 k-points): 6 s on 16 vCPUs (Intel Xeon).", "r²SCAN single point with band energies (14 atoms, 24 k-points, bands at 76 k-points): 16 s on 16 vCPUs (Intel Xeon).", "r²SCAN single point with band energies (14 atoms, 24 k-points, bands at 26 k-points): 12 s on 4 vCPUs (Intel Xeon).", "r²SCAN+SOC single point with band energies (14 atoms, 24 k-points, with a search for the band edges over many further k-points): 21 s on 16 vCPUs (Intel Xeon).", "Together these used 17 vCPU-minutes.", "Of these, the runs added for a study of the band edges with spin–orbit coupling (methods run: r²SCAN, r²SCAN+SOC) used 13 vCPU-minutes.", "A calculation may also rest on runs that weren't added for it."]}}